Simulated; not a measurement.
{"formula": "CuSeO3", "space_group": "P2_1/c", "property": "effective masses", "method": {"name": "r²SCAN without spin–orbit coupling or phonons, as the bare bands' conductivity masses, averaged over each edge's carriers at 300 K", "program": "The DFT code and BoltzTraP2 26.3.1"}, "notes": ["A carrier's mass is the harmonic mean over directions.", "The distance to the next band is the least at one k-point, among the states within 0.1 eV of the edge.", "The moments are held in their order, which a real crystal may have lost at 300 K. Another order, even of nearly the same energy, can halve or double a heavy mass.", "The remaining notes are on the crystal's structure and ground state.", "r²SCAN can choose the wrong magnetic order, or give one to a crystal that really has none."], "caution": "Some of these results are doubtful; see the notes after them.", "values": {"electron_mass_mₑ": 6.6, "electron_masses_by_direction_mₑ": {"along b": 3.3, "at 7° from c": 9.1, "at 7° from the normal to the bc plane": 29}, "electron_density_of_states_mass_mₑ": 6.0, "effective_density_of_conduction_states_at_300_K_per_cm3": 3.7e+20, "distance_to_the_next_conduction_band_of_its_spin_eV": 0.0, "hole_mass_mₑ": 13, "hole_masses_by_direction_mₑ": {"along b": 7.9, "along c": 14, "normal to the bc plane": 26}, "hole_density_of_states_mass_mₑ": 9.1, "effective_density_of_valence_states_at_300_K_per_cm3": 6.9e+20, "distance_to_the_next_valence_band_of_its_spin_eV": 0.0}, "structure": {"cell": {"a": 7.726, "b": 8.307, "c": 10.634, "beta": 127.54}, "sites": [["Cu", "4e", 0.0564, 0.2041, 0.0279], ["Cu", "4e", 0.2963, 0.0983, 0.8847], ["Se", "4e", 0.1475, 0.0335, 0.3294], ["Se", "4e", 0.4053, 0.6367, 0.2095], ["O", "4e", 0.0279, 0.5689, 0.3696], ["O", "4e", 0.0384, 0.0604, 0.6594], ["O", "4e", 0.1619, 0.221, 0.4104], ["O", "4e", 0.2499, 0.6981, 0.6604], ["O", "4e", 0.3532, 0.2209, 0.2293], ["O", "4e", 0.4586, 0.5829, 0.3888]], "relaxed_in": "r²SCAN", "starting_structure": "a measured one from the Crystallography Open Database"}, "ground_state": {"method": "r²SCAN", "program": "dft", "energy_above_hull_meV_per_atom": 0, "magnetic_order": "antiferromagnetic"}, "notes_on_the_results": {"notes": ["The gap of these bands, 1.32 eV, is well under HSE06's, 3.64, but HSE06 can overstate the gaps of such compounds, so either may be the nearer.", "The magnetic cell is twice as large as the crystal's primitive cell. That folds the bands, so the next band can be the same one, brought from another wavevector.", "The remaining notes are on the crystal's structure and ground state.", "Without a U, the gap in r²SCAN of a compound with moments on an open d shell can be several times too narrow."], "on_the_method": {"known_error": "We have no test on magnets or on bands as narrow as its electrons' and holes', whose masses depend strongly on the functional, and whose real carriers often hop as small polarons."}}, "run_times": {"this_property": ["r²SCAN single point with band energies, 11 runs (80 atoms, 48 k-points, spin-polarised): from 60 s (bands at 1 k-point) to 6.2 min (bands at 108 k-points) on 16 vCPUs (AMD EPYC), summing to 48 min.", "BoltzTraP2, band interpolation and Boltzmann transport (80 atoms, 46 bands, 181 irreducible k-points): 5 s on 4 vCPUs (AMD EPYC).", "Together these used 13 vCPU-hours."]}}